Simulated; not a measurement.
{"formula": "Ni2Rh", "space_group": "Cmcm", "property": "optical response and colour of a metal", "method": {"name": "r²SCAN", "program": "dft", "known_error": "In our tests on 21 metals, its reflectance near 633 nm missed the measured one by 4 percentage points in the median, but by 19 to 28 in copper, TiN and AuAl₂, and in an earlier test by 38 in VN."}, "notes": ["The spectrum is that of independent particles, without local fields or spin–orbit coupling. The free electrons' damping isn't calculated, but taken as 0.1 eV. The transitions between bands are smeared by 0.1 eV, and their lifetimes, which would smooth peaks and dips, are left out.", "A reflectance is a flat surface's at normal incidence, and the colour is that of its mirror reflection in daylight. They and ε are means over polarisations. The film is free-standing and has that mean ε, and the sunlight is AM1.5G. The sphere is far smaller than the wavelength, and a value for a range is a mean over photon energy.", "These are the figures of the magnetic order that is given, and can change much with that order. The plasma energy and colour can be far off if the moments are false.", "The lowest plasmon is taken as the first energy at which ε₁ rises through zero with an ε₂ under 2, or under 5 if that zero is sharp.", "The remaining notes are on the crystal's structure and ground state.", "r²SCAN can give a metal moments that are too large, or that the real one lacks, and can choose the wrong order."], "caution": "The crystal's structure or ground state is in some doubt; see the notes after the results.", "values": {"unscreened_plasma_energy_of_free_electrons_eV": 5.69, "least_unscreened_plasma_energy_over_polarisations_eV": 4.96, "polarisation_of_plasmon_and_onset": "along a", "lowest_plasmon_eV": null, "interband_onset_eV": null, "reflectance_percent": {"450 nm": 70, "550 nm": 70, "633 nm": 70, "650 nm": 70}, "permittivity_at_633_nm": {"ε1": -16, "ε2": 30}, "interband_ε2": {"0.5 eV": 80, "0.75 eV": 72, "1 eV": 57, "1.25 eV": 50, "1.5 eV": 41, "2 eV": 29, "3 eV": 13, "5 eV": 4.9}, "plasmonic_quality_−ε1/ε2_at_633_nm": 0.51, "colour_CIELAB": {"L*": 87, "a*": 1, "b*": 0, "C*": 1}, "sunlight_absorbed_by_an_opaque_piece_percent": 28, "daylight_through_a_10_nm_film_percent": 15, "width_of_hyperbolic_range_eV": 0.0, "absorption_of_a_small_sphere_in_water_um2_per_um3": {"400 to 700 nm": 11, "700 to 1350 nm": 2.9}, "mean_interband_ε2_from_800_to_2500_nm": 59}, "structure": {"cell": {"a": 3.605, "b": 10.893, "c": 3.624}, "sites": [["Ni", "4c", 0, 0.0841, 0.25], ["Ni", "4c", 0, 0.752, 0.25], ["Rh", "4c", 0, 0.4123, 0.25]], "relaxed_in": "r²SCAN", "starting_structure": "a calculated one from the Alexandria database"}, "ground_state": {"method": "r²SCAN", "program": "dft", "energy_above_hull_meV_per_atom": 8, "magnetic_order": "ferromagnetic"}, "notes_on_the_results": {"notes": ["The free electrons' plasma energy is 5.69 eV (6.2 along a, 5.0 along b and 5.8 along c). The plasmon is given for light polarised along a, where the crystal conducts best. That polarisation's ε₁ first rises through zero at 8.33 eV, but with an ε₂ of 2.2 that is too damped to count as a plasmon. With such a loss a zero counts only if its width is under a fifth of its energy, and this one's width is 3.18 eV. That polarisation has no plasmon up to 24 eV.", "For light polarised along a, the ε₂ of the transitions between bands is already over 1 at 0.3 eV, the lowest energy that is looked at, so no onset is given.", "The absorption of a small sphere of it in water has no strong, clear peak between 0.5 and 5 eV, but rises to 109 μm² per μm³ by 5 eV. The sphere's plasmon needs ε₁ near −3.5 and a small ε₂.", "The remaining notes are on the crystal's structure and ground state.", "The ground state leaves out spin–orbit coupling, which is strong on Rh, and can change or remove the moments, and with them the order and any gap."]}, "run_times": {"this_property": ["r²SCAN single point with independent-particle optics (6 atoms, 1,200 k-points, 600-point k-mesh for the optics, 111 bands, k·p interpolation between the k-points, spin-polarised): 3.8 min on 4 vCPUs (Intel Xeon)."]}}